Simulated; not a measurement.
{"formula": "Sr5Te4Se", "space_group": "I4/mmm", "property": "Seebeck coefficient against doping and temperature", "of": {"carriers": "holes"}, "method": {"name": "Boltzmann equation at a constant relaxation time, on HSE06's bands with spin–orbit coupling, as our own script fitted them to its levels and r²SCAN's", "program": "The DFT code and BoltzTraP2 26.3.1", "known_error": "In our only tests with gaps over 1 eV in r²SCAN, on three oxides and TiCoSb, whose gaps reach 2.2 eV, it fell short of all 14 measured coefficients, typically by a third. Our checks add no k-points between the lines that a note describes, so a value can occasionally be off by several times what they show, above all where many bands cross near an edge, as in a supercell."}, "notes": ["Each mass is that of one parabolic band with as many holes and the same conductivity or Seebeck coefficient.", "The values without an axis are for grains of all orientations side by side.", "While one sign of carrier conducts, the coefficient depends on how the relaxation time changes with energy, and not on its length. The second set of values has scattering in proportion to the density of states, which in doped crystals missed measurements by more, nearly always falling short, and sometimes had the wrong sign.", "The highest power factor is sought among the dopings of 10¹⁷ to 10²¹ per cm³ that give the coefficient the carriers' own sign, and leave the Fermi level within 0.5 eV of the gap.", "Doping only moves the Fermi level in the static crystal's bands, which is crude at 10²¹ per cm³. Phonon drag and polarons are left out, and whether the crystal can be so doped or so heated isn't calculated.", "The remaining notes are on the crystal's structure and ground state.", "The gap in r²SCAN+rVV10 is typically 20 to 30% too narrow, by our tests.", "With spin–orbit coupling a gap in r²SCAN+rVV10 is usually too narrow, so it needn't be nearer the real one than the gap without."], "values": {"net_doping_per_cm3": [1e+18, 1e+19, 1e+20, 1e+21], "seebeck_coefficient_microvolt_per_K": {"300 K": [424, 238, 93, 27], "600 K": [532, 337, 158, 51], "900 K": [592, 395, 208, 76]}, "seebeck_coefficient_with_scattering_by_density_of_states_microvolt_per_K": {"300 K": [346, 163, 57, 9], "600 K": [459, 266, 103, 14], "900 K": [521, 325, 144, 21]}, "seebeck_coefficient_by_axis_microvolt_per_K": {"a": {"300 K": [420, 233, 89, 29], "600 K": [528, 333, 157, 55], "900 K": [592, 395, 210, 80]}, "c": {"300 K": [457, 273, 116, 9], "600 K": [557, 360, 166, 25], "900 K": [595, 397, 200, 50]}}, "conductivity_over_relaxation_time_1e18_per_ohm_m_s": {"300 K": [0.054, 0.52, 4.4, 27], "600 K": [0.045, 0.44, 4.0, 27], "900 K": [0.039, 0.39, 3.6, 26]}, "conductivity_over_relaxation_time_by_axis_1e18_per_ohm_m_s": {"a": {"300 K": [0.072, 0.69, 5.5, 36], "600 K": [0.057, 0.56, 5.0, 35], "900 K": [0.05, 0.49, 4.6, 34]}, "c": {"300 K": [0.018, 0.18, 2.1, 9.3], "600 K": [0.019, 0.19, 2.0, 9.2], "900 K": [0.018, 0.18, 1.7, 9.0]}}, "fermi_level_below_the_valence_band_top_eV": {"300 K": [-0.06, 0.01, 0.11, 0.4], "600 K": [-0.19, -0.06, 0.09, 0.4], "900 K": [-0.34, -0.16, 0.04, 0.38]}, "conductivity_mass_in_electron_masses": {"300 K": [0.52, 0.55, 0.64, 1.0], "600 K": [0.63, 0.64, 0.7, 1.1], "900 K": [0.72, 0.73, 0.78, 1.1]}, "seebeck_mass_in_electron_masses": {"300 K": [0.58, 0.61, 0.71, 0.91], "600 K": [0.68, 0.68, 0.71, 0.87], "900 K": [0.72, 0.72, 0.74, 0.88]}, "highest_power_factor_over_relaxation_time_1e10_W_per_m_K2_s": {"300 K": 4.0, "600 K": 10, "900 K": 17}, "doping_at_that_power_factor_per_cm3": {"300 K": 6e+19, "600 K": 1e+20, "900 K": 3e+20}, "seebeck_coefficient_at_that_power_factor_microvolt_per_K": {"300 K": 125, "600 K": 148, "900 K": 142}, "gap_of_these_bands_eV": 2.17}, "structure": {"cell": {"a": 4.664, "c": 32.897}, "sites": [["Sr", "2a", 0, 0, 0], ["Sr", "4e", 0, 0, 0.2], ["Sr", "4e", 0, 0, 0.4043], ["Te", "4e", 0, 0, 0.099], ["Te", "4e", 0, 0, 0.3016], ["Se", "2b", 0, 0, 0.5]], "relaxed_in": "r²SCAN+rVV10", "starting_structure": "a calculated one from the Alexandria database"}, "ground_state": {"method": "r²SCAN+rVV10", "program": "dft", "energy_above_hull_meV_per_atom": 19, "magnetic_order": "none"}, "notes_on_the_results": {"notes": ["The bands are r²SCAN's, corrected by a fit to HSE06's own levels at 36 k-points. Near the edges the fit misses a point that is left out of it by about 2 meV, on average.", "The bands have a gap of 2.17 eV, against a gap of 1.87 eV in r²SCAN with spin–orbit coupling.", "The sums count the calculated bands' states within 1.2 eV of the band edges, with BoltzTraP2's limit on the Fermi function's argument (fd._FD_XMAX) set to 60. For the second set, our script finds the mean squared velocity at each energy in bins of 0.005 meV, on up to eight randomly shifted k-meshes.", "BoltzTraP2 interpolated the bands from 464 k-points that symmetry leaves distinct, and misses further points near the edges by about 1 meV. The crystal's lattice planes lie up to 16.4 Å apart, so each k-point near a band edge was put on a line of 16 across the zone, at right angles to those planes. As a check, the sums were repeated with lines of half as many, and with a Fourier series that is smoother from one line to the next, each time with other random shifts. That changes the given tables of Seebeck coefficients and conductivities by 1% or less, with a coefficient's size taken as at least 86 μV/K and at most 500."]}, "run_times": {"this_property": ["r²SCAN single point, 2 runs (10 atoms): 7 s (25 k-points) and 17 s (128 k-points) on 4 vCPUs (AMD EPYC).", "r²SCAN single point with band energies, 2 runs (10 atoms, 25 k-points): 17 s (bands at 24 k-points) and 18 s (bands at 49 k-points) on 4 vCPUs (AMD EPYC).", "r²SCAN+SOC single point with band energies, 5 runs (10 atoms, 25 k-points): from 8 s (bands at 6 k-points) to 42 s (bands at 66 k-points) on 16 vCPUs (AMD EPYC), summing to 1.8 min.", "r²SCAN+SOC single point with band energies (10 atoms, 25 k-points, bands at 4 k-points): 25 s on 4 vCPUs (AMD EPYC).", "Gaussian-process model of a hybrid's correction to the bands, 3 runs: 1 to 2 s each on 4 vCPUs (Intel Xeon), summing to 5 s.", "HSE06+SOC single point with band energies, 4 runs (10 atoms, 25 k-points, light settings): from 66 s to 2.6 min (both of those: bands at 9 k-points) on 32 vCPUs (AMD EPYC), summing to 7.2 min.", "r²SCAN+SOC single point with band energies, 3 runs (10 atoms, 25 k-points, bands at 107 k-points): 68 s to 1.7 min each on 16 vCPUs (Intel Xeon), summing to 4.1 min.", "BoltzTraP2, band interpolation and Boltzmann transport, 3 runs (10 atoms, 14 bands): from 19 s to 20 s (both of those: 464 irreducible k-points) on 4 vCPUs (AMD EPYC), summing to 58 s.", "Together these used 5.6 vCPU-hours."]}}